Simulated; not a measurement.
{"formula": "VTe4", "space_group": "P4/mcc", "property": "magnetic ground state among collinear orders", "method": {"name": "r²SCAN+rVV10", "program": "dft", "known_error": "On insulators without a U in our tests, it told rightly whether a magnet has a net moment or is an antiferromagnet in 124 of 135, missed measured ordered moments by 0.4 μB on average, and gave an order to 9 of 22 that really have none. Its competing phases and elements may have used one too. Put on one zero, their energies agreed within 0.13 meV per atom in nine of ten, but about one magnetic run in fifty ended in another state."}, "notes": ["The moments are spins alone, and a site's is that within a sphere whose radius is about 0.4 of its atom's shortest bond.", "The values with spin–orbit coupling rest on a further run, with no atom moved and the spins started along c. All the others leave it out."], "caution": "Some of these results are doubtful; see the notes after them.", "values": {"magnetic_order": "antiferromagnetic", "kind_of_order_is_decided_in_this_method": true, "net_moment_μB_per_formula_unit": 0.0, "site_moments_μB": {"V": [1.83, -1.83], "Te": [0.09, -0.09]}, "with_spin_orbit": {"sizes_of_spin_moments_μB": {"V": 1.82}}, "without_it_on_the_same_k_points": {"sizes_of_spin_moments_μB": {"V": 1.81}}, "list_of_orders": [{"order": "the ground state's order (spins opposed in none of the V–V pairs at 3.58 Å and all at 6.40 Å)", "energy_meV_per_magnetic_atom": -61}, {"order": "spins opposed in all of the V–V pairs at 3.58 Å and none at 6.40 Å", "energy_meV_per_magnetic_atom": -47}, {"order": "spins opposed in half of the V–V pairs at 3.58 Å and all at 6.40 Å", "energy_meV_per_magnetic_atom": -31}, {"order": "spins opposed in half of the V–V pairs at 3.58 Å and none at 6.40 Å", "energy_meV_per_magnetic_atom": -27}, {"order": "parallel spins", "energy_meV_per_magnetic_atom": 0}]}, "structure": {"cell": {"a": 6.391, "c": 7.184}, "sites": [["V", "2a", 0, 0, 0.25], ["Te", "8m", 0.1408, 0.3173, 0]], "relaxed_in": "r²SCAN+rVV10", "starting_structure": "a calculated one, made by putting other elements into a structure from the Materials Project or the Crystallography Open Database and relaxing it with the learned potential PET-OMat"}, "ground_state": {"method": "r²SCAN+rVV10", "program": "dft", "energy_above_hull_meV_per_atom": 86}, "notes_on_the_results": {"notes": ["By their coarse meshes of k-points, the list's energies can be several meV off.", "Learned potentials relaxed some other structures of this formula and put them higher, and DFT didn't calculate them, so one may still be lower.", "Spins are parallel out to 3.59 Å, and opposed in all of the V–V pairs at 6.39 Å and in none at 7.18 Å. The spins form alternating (110) layers, 4.5 Å apart.", "This is the lowest state found from ten collinear starts. The list's distances and energies, per V, are from rougher runs with fewer k-points, on the structure relaxed from parallel spins. With the two compared states relaxed and with the full k-points, this state lies 56 meV per V below parallel spins. The list leaves out further states, from −24 up.", "Calculated moments can open a gap as narrow as this crystal's in one that is really a metal, as r²SCAN's do in TaSe₂, though a real gap may also be wider."]}}